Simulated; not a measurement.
{"formula": "YSc2In3Se6", "space_group": "C2/m", "property": "point defect", "of": {"defect": "interstitial H"}, "method": {"name": "r²SCAN+rVV10 supercell at one k-point, searched from several starting structures in PBEsol, corrected for its size, and set against HSE06's band edges", "program": "VASP 6.6.1, with our DFT code for the band edges and the permittivity, and pydefect 0.10.1 for the correction", "known_error": "Hydrogen's levels were 0.07 eV from measured ones on average in eight semiconductors; formation energies were 0.5 eV off for Schottky and Frenkel pairs, nearly all in halides, and a like calculation of neutral oxygen vacancies was 0.8 eV off."}, "notes": ["Charges from +1 to −1 were calculated, in a supercell of 48 atoms whose images lie 11.2 Å apart. There, at one mean-value k-point, away from Γ, VASP relaxed 14 defect structures with PBEsol, and then, with r²SCAN+rVV10, the best at each charge that the defect held. A relaxation stops, often at its first step in the second functional, once it is predicted to gain under 4 meV more in the first or 8 meV in the second, and that gain is counted. One that runs out of steps may have up to 50 meV left. The size correction (after Kumagai and Oba) uses a static permittivity of 30 to 54 by axis.", "H₂ is taken as no richer than at 1000 K and 1 bar, and all else is at 0 K.", "Only its likeliest places were calculated, so a lower one may have been missed. Only the nearest neighbours are listed, so longer bonds may be left out."], "caution": "The crystal's structure or ground state is in some doubt; see the notes after the results.", "structure": {"cell": {"a": 6.879, "b": 11.895, "c": 7.959, "beta": 106.67}, "sites": [["Y", "2a", 0, 0, 0], ["Sc", "4g", 0, 0.3332, 0], ["In", "2d", 0, 0.5, 0.5], ["In", "4h", 0, 0.1625, 0.5], ["Se", "4i", 0.2799, 0, 0.7994], ["Se", "8j", 0.2414, 0.1733, 0.2053]], "relaxed_in": "r²SCAN+rVV10", "starting_structure": "a calculated one from the Alexandria database"}, "values": {"host_band_gap_eV": 0.73, "stable_charges": [0, -1], "transition_levels": [{"charges": "0/-1", "above_valence_band_eV": 0.0, "below_conduction_band_eV": 0.73, "kind": "shallow acceptor"}], "formation_energy_with_fermi_level_at_valence_band_top_eV": {"+1": 2.3, "0": 1.59, "-1": 1.59}, "formation_energy_with_fermi_level_in_mid_gap_eV": 1.23, "growth_for_these_energies": {"favours_the_defect": "most", "chemical_potentials_from_elements_at_0_K_eV": {"H": -0.71}, "in_equilibrium_with": ["H₂ gas at 1000 K and 1 bar"]}}, "ground_state": {"method": "r²SCAN+rVV10", "program": "our DFT code", "energy_above_hull_meV_per_atom": 40, "magnetic_order": "none"}, "notes_on_the_results": {"notes": ["Aligned by the mean electrostatic potential, HSE06's valence-band top lies 0.09 eV below r²SCAN+rVV10's, and its conduction-band bottom 0.18 eV above r²SCAN+rVV10's, whose gap is 0.46 eV with the supercell's settings. Unless it is said below, a deep level stays put while those edges move, so its depth changes by that edge's shift.", "The level (0/−1) is shallow: no deeper state of its hole was found by a search that began in PBEsol, and a hydrogen-like model with a calculated band mass of 0.22 free-electron masses binds it by under 0.01 eV. No positive state was found to be stable in the gap (though the crossing (+1/−1) lies only 0.35 eV inside the valence band).", "At a charge of −1, it has 2 Sc at 2.04 to 2.08 Å and 1 Y at 2.19 Å.", "At a charge of +1 it or the atoms near it can rearrange, but the best such structure that was found misses being stable by 0.71 eV where it comes nearest: it has 1 Se at 1.51 Å.", "The remaining notes are on the crystal's structure and ground state.", "In r²SCAN+rVV10, a gap as narrow as this crystal's is often half the real one, or less."]}, "run_times": {"this_property": ["Our DFT code, r²SCAN single point (12 atoms, 30 k-points): 13 s on 4 vCPUs (AMD EPYC).", "Our DFT code, r²SCAN single point (12 atoms, 160 k-points): 11 s on 16 vCPUs (AMD EPYC).", "Our DFT code, r²SCAN single point with band energies, 2 runs (12 atoms, 84 k-points): 10 s (bands at 36 k-points) and 17 s (bands at 135 k-points) on 16 vCPUs (AMD EPYC).", "Our DFT code, HSE06 single point with band energies (12 atoms, 48 k-points, bands at 4 k-points): 3.6 min on 16 vCPUs (AMD EPYC).", "Our DFT code, r²SCAN single point with band energies (12 atoms, 63 k-points, bands at 4 k-points): 14 s on 4 vCPUs (AMD EPYC).", "Our DFT code, r²SCAN DFPT Γ-point phonons, permittivity and Born charges with their ground state (12 atoms, 84 k-points, 525-point k-mesh for the density and further k-points of its own for the field's response): 5.2 min on 16 vCPUs (AMD EPYC).", "pydefect, finite-size charge corrections, 14 runs: 2 to 3 s each on 4 vCPUs, summing to 37 s.", "Its runs, timed or not, include those on the perfect crystal, and any on an element, but not those behind its hull of competing phases."]}}